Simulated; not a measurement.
{"formula": "Mg2Zn3SeS4", "space_group": "I-4m2", "property": "surface energy and band edges", "of": {"face": "(1 0 1)", "terminations": ["Zn, with S at 0.18 Å and Mg at 0.83 Å beneath it as cut", "S, with Zn at 0.18 Å and Se at 0.79 Å beneath it as cut"]}, "method": {"name": "r²SCAN on a slab", "program": "dft"}, "notes": ["The cut breaks 5.4 Zn–S (2.35 to 2.36 Å), 1.8 Mg–S (2.44 Å) and 1.8 Mg–Se (2.53 Å) bonds per nm², for the two new faces together.", "The slab's two sides differ, so its energy and stress are their means, and any pair of numbers is in the order of the terminations.", "The slab is bare and stoichiometric. A learned potential (PET-OMat) chose its cut.", "The remaining notes are on the crystal's structure and ground state.", "The gap in r²SCAN is typically 20 to 30% too narrow, by our tests."], "caution": "Some of these results are doubtful; see the notes after them.", "structure": {"cell": {"a": 3.917, "c": 27.898}, "sites": [["Mg", "4e", 0, 0, 0.1925], ["Zn", "2a", 0, 0, 0], ["Zn", "4e", 0, 0, 0.4066], ["Se", "2c", 0, 0.5, 0.25], ["S", "4f", 0, 0.5, 0.0467], ["S", "4f", 0, 0.5, 0.6403]], "relaxed_in": "r²SCAN", "starting_structure": "a calculated one, made by putting other elements into a structure from the Materials Project or the Crystallography Open Database and relaxing it with the learned potential PET-OMat", "slab": {"atoms": 50, "thickness_A": 19.4, "surface_cell": {"a": 3.92, "b": 14.22, "gamma": 97.9}}}, "values": {"mean_surface_energy_J_per_m2": null, "ionisation_energy_eV": null, "electron_affinity_eV": null}, "ground_state": {"method": "r²SCAN", "program": "dft", "energy_above_hull_meV_per_atom": 41, "magnetic_order": "none"}, "notes_on_the_results": {"notes": ["As cut, the slab has an electric field inside, from a polar cut or from charge that passes between its sides, and it wasn't relaxed. Another termination of this face needn't have one. Such a field tilts a slab's levels, and makes its energy depend on its thickness. So its figures are unreliable, and none is given as a value."], "on_the_method": {"known_error": "None applies, since it gives no value."}}, "run_times": {"this_property": ["The learned potential PET-OMat, first guess at the structure, which DFT may not use (10 atoms): 8 s on 4 vCPUs (AMD EPYC).", "The learned potential PET-OMat, screening and relaxations of candidate slabs, 4 runs (at most 128 atoms): from 32 s (1 face) to 6.3 min (14 faces) on 16 vCPUs, summing to 9.2 min.", "r²SCAN relaxation in a fixed cell (60 atoms, 3 k-points, cell with vacuum, 4 steps): 28 s on 16 vCPUs (AMD EPYC).", "r²SCAN single point (60 atoms, 8 k-points, cell with vacuum): 58 s on 16 vCPUs (AMD EPYC).", "r²SCAN single point, 3 runs (10 atoms): from 11 s (78 k-points) to 28 s (84 k-points) on 4 vCPUs, summing to 57 s.", "r²SCAN relaxation in a fixed cell, 4 runs (cell with vacuum): from 13 s (40 atoms, 9 k-points, 3 steps) to 82 s (90 atoms, 5 k-points, 5 steps) on 16 vCPUs (Intel Xeon), summing to 3.2 min.", "r²SCAN relaxation in a fixed cell (20 atoms, 9 k-points, cell with vacuum, 3 steps): 26 s on 4 vCPUs (Intel Xeon).", "r²SCAN single point, 11 runs: from 23 s (60 atoms, 3 k-points, cell with vacuum) to 2.3 min (50 atoms, 56 k-points, cell with vacuum) on 16 vCPUs, summing to 12 min.", "r²SCAN single point, 3 runs (20 atoms): from 21 s (32 k-points) to 34 s (16 k-points, cell with vacuum) on 4 vCPUs (Intel Xeon), summing to 87 s.", "r²SCAN single point with band energies, 3 runs (cell with vacuum): from 62 s (40 atoms, 16 k-points, bands at 28 k-points) to 3.5 min (90 atoms, 6 k-points, bands at 15 k-points) on 16 vCPUs (Intel Xeon), summing to 7.6 min.", "r²SCAN single point with band energies (10 atoms, 49 k-points, bands at 1 k-point): 12 s on 4 vCPUs (Intel Xeon).", "HSE06 single point with band energies (10 atoms, 49 k-points, bands at 2 k-points): 18 s on 16 vCPUs (Intel Xeon).", "HSE06 single point, 3 runs (cell with vacuum): from 32 s (20 atoms, 9 k-points) to 5.9 min (60 atoms, 4 k-points) on 16 vCPUs (Intel Xeon), summing to 9.2 min.", "Together these used 12 vCPU-hours.", "These runs were for 5 cuts of its faces together."]}}